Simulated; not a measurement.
{"material": "amorphous Y₀.₇Ti₀.₃O₁.₄₁N₀.₁₆ on GaN", "family": "amorphous insulators on GaN and silicon carbide", "design": {"channel": "GaN", "host": "Y", "guest": "Ti", "share": 0.3, "nitrogen": 0.1}, "what": "one cell of amorphous Y₀.₇Ti₀.₃O₁.₄₁N₀.₁₆", "formula": "Ti12Y28N6O57", "method": "Quenched from the melt with the learned potential PET-MAD, which also gave the vibrations, and relaxed with its cell in r²SCAN (our DFT code). The gap with vibrations is from one snapshot, so its difference from the gap at rest is noisy. A gap is at Γ. It passes over one filled level for every 20 anions, and up to as many empty ones that are spread over fewer than ten atoms. The optical permittivity is from r²SCAN in VASP.", "check_against_measurements": {"summary": "Barriers for holes were compared with 18 photoemission values from three groups, mostly of simple oxides on GaN. A change of insulator within one group's values was 0.63 eV off, against 1.03 eV for predicting no change, but among the metal oxides alone it was hardly better than predicting no change. Barriers for electrons failed the same check (1.6 eV off, no better than no change), and oxynitrides, the interface's own dipole and the other properties are unchecked.", "properties": {"barrier for holes": {"bar": "missed, with an error in a change of 0.63 eV, where 0.5 was allowed and predicting no change gives 1.03", "least_change_taken_as_resolved": "0.65 eV"}}, "failed": {"barrier for electrons": "an error in a change of 1.63 eV, against a bar of 0.50 and 1.60 for predicting no change"}}, "known_limit": "Against 12 measured cases on GaN and SiC, ten of this method's conduction edges were within about 0.8 eV, as often high as low. MgO's was about 3 eV too low, and that of an oxide of Al and Ti 1.5 eV too high. So a change in the barrier for electrons between insulators was no better than predicting none.", "caveats": ["By our own rule, a cell is partly crystallised if its cations' strongest Bragg peak is over half a perfect crystal's. Glassy ones have 0.15 to 0.4 of it, and some lie between.", "The hybrid's gaps of these glasses can miss those of real films by about 2 eV either way. Silica's is 9.9 eV against a measured 8.9 (Afanas'ev and Stesmans, 2000), and MgO's barriers on GaN are 2.3 eV for holes and 0.1 for electrons, against a measured 1.2 and 2.8 (Supardan and colleagues, 2019)."], "quench_ps": 13.8, "partly_crystallised": false, "density_g_cm3": 4.656, "optical_permittivity_zz": 4.225, "gap_ev": {"r2scan": 3.547, "hse06": 4.546, "dielectric_dependent_pbe0": 5.186, "dielectric_dependent_pbe0_with_vibrations": 4.883}, "cations": {"Ti": {"anions_around": 5.0, "median_bond_angstrom": 1.915}, "Y": {"anions_around": 6.607, "median_bond_angstrom": 2.315}}, "largest_force_left_ev_angstrom": 0.053, "structure_from_learned_potential": {"lattice_angstrom": [[11.332, 0.0, 0.0], [0.0, 11.332, 0.0], [0.0, 0.0, 11.332]], "sites_fractional": [["Ti", 0.8921, 0.0218, 0.3833], ["O", 0.014, 0.1131, 0.4587], ["Y", 0.7576, 0.5763, 0.3396], ["Y", 0.5119, 0.6539, 0.129], ["Y", 0.2577, 0.5997, 0.8266], ["Y", 0.1065, 0.3285, 0.1944], ["O", 0.5363, 0.2427, 0.1927], ["O", 0.2823, 0.2835, 0.0926], ["O", 0.8832, 0.6436, 0.9557], ["O", 0.6417, 0.3184, 0.7392], ["O", 0.9872, 0.193, 0.7601], ["O", 0.8028, 0.0352, 0.2295], ["Y", 0.2209, 0.829, 0.1141], ["O", 0.5905, 0.8932, 0.2643], ["Ti", 0.2454, 0.3398, 0.4575], ["O", 0.9931, 0.3542, 0.0409], ["O", 0.8854, 0.609, 0.6721], ["Y", 0.8201, 0.4554, 0.0276], ["O", 0.6619, 0.899, 0.5502], ["Y", 0.1467, 0.152, 0.6474], ["Ti", 0.4051, 0.1108, 0.5243], ["Ti", 0.6923, 0.9229, 0.1429], ["Y", 0.9393, 0.9967, 0.7949], ["O", 0.9037, 0.8936, 0.4747], ["O", 0.3979, 0.4814, 0.1881], ["O", 0.163, 0.7416, 0.9277], ["Y", 0.4995, 0.9562, 0.9467], ["O", 0.0999, 0.1371, 0.1476], ["O", 0.0429, 0.7541, 0.16], ["Y", 0.8094, 0.7646, 0.5821], ["Y", 0.6565, 0.2298, 0.5555], ["Ti", 0.198, 0.8689, 0.8374], ["O", 0.7584, 0.0915, 0.697], ["Y", 0.0777, 0.3455, 0.8671], ["Y", 0.1775, 0.0469, 0.3251], ["Ti", 0.9505, 0.5707, 0.8135], ["O", 0.5968, 0.8094, 0.0391], ["O", 0.0051, 0.9647, 0.2817], ["O", 0.6008, 0.4133, 0.5186], ["Ti", 0.3476, 0.4187, 0.0468], ["Ti", 0.8934, 0.7141, 0.1209], ["O", 0.5985, 0.8894, 0.8028], ["Y", 0.9577, 0.0143, 0.0874], ["O", 0.2832, 0.777, 0.7294], ["N", 0.7148, 0.2772, 0.0238], ["Y", 0.7198, 0.751, 0.8918], ["O", 0.6441, 0.5605, 0.9962], ["O", 0.4182, 0.5976, 0.9555], ["O", 0.5112, 0.1911, 0.4178], ["N", 0.6055, 0.0495, 0.0871], ["Y", 0.0149, 0.7745, 0.3575], ["Y", 0.2847, 0.6107, 0.3476], ["O", 0.3128, 0.0092, 0.1704], ["O", 0.2432, 0.0367, 0.5215], ["N", 0.5115, 0.0987, 0.6505], ["O", 0.1543, 0.4629, 0.3533], ["O", 0.3404, 0.7138, 0.1865], ["Y", 0.2598, 0.8397, 0.5384], ["O", 0.0896, 0.9718, 0.9513], ["O", 0.2305, 0.2169, 0.8277], ["O", 0.3679, 0.4606, 0.4488], ["Y", 0.2425, 0.1122, 0.0052], ["Ti", 0.9397, 0.2659, 0.4542], ["O", 0.618, 0.6001, 0.7647], ["N", 0.871, 0.4296, 0.8308], ["O", 0.4299, 0.9613, 0.4322], ["O", 0.8247, 0.8552, 0.0431], ["O", 0.2166, 0.4682, 0.97], ["O", 0.2486, 0.2351, 0.3398], ["Y", 0.4213, 0.2658, 0.7664], ["O", 0.0872, 0.3242, 0.5304], ["Ti", 0.5326, 0.5167, 0.8801], ["Ti", 0.5648, 0.2202, 0.0338], ["O", 0.8497, 0.3681, 0.5417], ["Y", 0.7409, 0.4759, 0.6638], ["N", 0.3187, 0.2504, 0.5842], ["Y", 0.7977, 0.2339, 0.8385], ["O", 0.6641, 0.6505, 0.5256], ["O", 0.4124, 0.4787, 0.7489], ["O", 0.8721, 0.5615, 0.1772], ["Y", 0.5149, 0.3883, 0.3278], ["O", 0.8598, 0.0825, 0.943], ["O", 0.1173, 0.953, 0.715], ["Y", 0.7561, 0.2325, 0.2212], ["O", 0.7006, 0.3999, 0.2827], ["O", 0.1456, 0.6795, 0.4905], ["O", 0.5683, 0.621, 0.3072], ["O", 0.8327, 0.8383, 0.7588], ["Y", 0.5518, 0.7973, 0.4232], ["O", 0.8121, 0.7637, 0.2542], ["N", 0.0942, 0.5167, 0.7531], ["Ti", 0.6351, 0.987, 0.6797], ["O", 0.3963, 0.7051, 0.4914], ["O", 0.9093, 0.6344, 0.4469], ["Y", 0.0379, 0.53, 0.5479], ["O", 0.4541, 0.1429, 0.9225], ["O", 0.9398, 0.2978, 0.2996], ["O", 0.1977, 0.8489, 0.342], ["Y", 0.4872, 0.5552, 0.5821], ["O", 0.4793, 0.367, 0.9526], ["O", 0.7957, 0.1623, 0.4264], ["Y", 0.4798, 0.0559, 0.2603], ["O", 0.3121, 0.9273, 0.9406]]}, "structure_after_r2scan": {"lattice_angstrom": [[11.424, -0.07, -0.197], [-0.07, 11.348, 0.013], [-0.197, 0.013, 11.173]], "sites_fractional": [["Ti", 0.8949, 0.0294, 0.3939], ["O", 0.0144, 0.123, 0.4716], ["Y", 0.7625, 0.5735, 0.3438], ["Y", 0.5107, 0.6564, 0.129], ["Y", 0.2605, 0.6028, 0.8238], ["Y", 0.1085, 0.325, 0.1939], ["O", 0.5402, 0.2378, 0.1945], ["O", 0.2788, 0.2807, 0.0919], ["O", 0.879, 0.6469, 0.9583], ["O", 0.6501, 0.3194, 0.7363], ["O", 0.9851, 0.195, 0.7575], ["O", 0.7984, 0.0316, 0.2401], ["Y", 0.2187, 0.8297, 0.1162], ["O", 0.5795, 0.8834, 0.2565], ["Ti", 0.2494, 0.3384, 0.4588], ["O", 0.9951, 0.3579, 0.0377], ["O", 0.8852, 0.621, 0.6829], ["Y", 0.8222, 0.457, 0.0342], ["O", 0.6643, 0.9023, 0.5422], ["Y", 0.1433, 0.1489, 0.6439], ["Ti", 0.405, 0.1041, 0.5266], ["Ti", 0.6877, 0.9182, 0.142], ["Y", 0.9345, 0.0028, 0.7961], ["O", 0.9099, 0.9005, 0.4838], ["O", 0.4008, 0.4803, 0.1854], ["O", 0.1526, 0.7358, 0.9217], ["Y", 0.492, 0.9527, 0.9368], ["O", 0.1011, 0.132, 0.1471], ["O", 0.0322, 0.7762, 0.1576], ["Y", 0.8115, 0.7693, 0.5812], ["Y", 0.6519, 0.2223, 0.5613], ["Ti", 0.1879, 0.867, 0.8362], ["O", 0.7552, 0.0933, 0.7018], ["Y", 0.0782, 0.3463, 0.8634], ["Y", 0.1821, 0.0469, 0.3238], ["Ti", 0.9559, 0.5743, 0.8207], ["O", 0.5919, 0.8089, 0.0325], ["O", 0.0046, 0.9736, 0.2935], ["O", 0.6088, 0.4104, 0.5143], ["Ti", 0.348, 0.4131, 0.0454], ["Ti", 0.8872, 0.7176, 0.1213], ["O", 0.5843, 0.8773, 0.7948], ["Y", 0.9577, 0.005, 0.0935], ["O", 0.278, 0.7822, 0.7293], ["N", 0.7116, 0.279, 0.0231], ["Y", 0.7122, 0.7491, 0.8882], ["O", 0.6452, 0.5613, 0.0007], ["O", 0.4243, 0.6015, 0.9491], ["O", 0.5085, 0.1851, 0.421], ["N", 0.6061, 0.0468, 0.0832], ["Y", 0.016, 0.7821, 0.3601], ["Y", 0.2855, 0.6042, 0.3438], ["O", 0.3125, 0.0097, 0.1725], ["O", 0.2439, 0.0295, 0.5249], ["N", 0.5134, 0.0898, 0.6548], ["O", 0.1577, 0.459, 0.344], ["O", 0.3392, 0.7102, 0.1839], ["Y", 0.2709, 0.8348, 0.5323], ["O", 0.0867, 0.9669, 0.956], ["O", 0.2279, 0.2174, 0.8264], ["O", 0.3725, 0.4557, 0.4462], ["Y", 0.2382, 0.1082, 0.005], ["Ti", 0.9419, 0.2768, 0.454], ["O", 0.6195, 0.5927, 0.7626], ["N", 0.8741, 0.4336, 0.8324], ["O", 0.4271, 0.9555, 0.4318], ["O", 0.8154, 0.8568, 0.0407], ["O", 0.2214, 0.4697, 0.9665], ["O", 0.2468, 0.2336, 0.3404], ["Y", 0.4143, 0.2646, 0.7688], ["O", 0.0945, 0.3309, 0.5319], ["Ti", 0.5343, 0.514, 0.8809], ["Ti", 0.5652, 0.215, 0.034], ["O", 0.8702, 0.4036, 0.524], ["Y", 0.748, 0.4783, 0.6611], ["N", 0.3208, 0.2443, 0.5843], ["Y", 0.7999, 0.2365, 0.8444], ["O", 0.6688, 0.65, 0.5271], ["O", 0.4113, 0.4757, 0.7457], ["O", 0.8812, 0.566, 0.1843], ["Y", 0.5222, 0.3893, 0.3246], ["O", 0.8653, 0.0864, 0.9495], ["O", 0.1061, 0.9561, 0.7183], ["Y", 0.7566, 0.2286, 0.2227], ["O", 0.706, 0.4009, 0.2737], ["O", 0.152, 0.6775, 0.4831], ["O", 0.5707, 0.6122, 0.309], ["O", 0.8114, 0.8541, 0.7565], ["Y", 0.5534, 0.7905, 0.4205], ["O", 0.8016, 0.7633, 0.2519], ["N", 0.0941, 0.5194, 0.7525], ["Ti", 0.6406, 0.9773, 0.6813], ["O", 0.4021, 0.6992, 0.4918], ["O", 0.9117, 0.6484, 0.4521], ["Y", 0.0382, 0.5329, 0.55], ["O", 0.4478, 0.1398, 0.9235], ["O", 0.9423, 0.291, 0.2949], ["O", 0.1989, 0.849, 0.3335], ["Y", 0.493, 0.5489, 0.582], ["O", 0.4779, 0.3648, 0.9526], ["O", 0.7988, 0.1747, 0.436], ["Y", 0.4818, 0.0512, 0.2615], ["O", 0.3059, 0.9231, 0.9433]]}, "run_times": ["r²SCAN and HSE06 on the channel's crystal in our DFT code (4 atoms): 11 s on 16 vCPUs (Intel Xeon).", "melt, quench and vibrations of the glass with PET-MAD, 6 runs (103 atoms): 1,602 to 2,187 s each on 4 vCPUs (AMD EPYC).", "r²SCAN relaxation of the glass in our DFT code, 6 runs (103 atoms): 245 to 1,110 s each on 16 vCPUs (AMD EPYC, Intel Xeon).", "levels of the glass in our DFT code, once with HSE06 and twice with dielectric-dependent PBE0, 6 runs (103 atoms): 384 to 641 s each on 16 vCPUs (Intel Xeon).", "melt and quench of the insulator on the channel with PET-MAD, 10 runs (282 atoms): 990 to 2,743 s each on 16 vCPUs (AMD EPYC).", "r²SCAN relaxation of the stack in our DFT code, 10 runs (372 atoms): 400 to 1,207 s each on 16 vCPUs (AMD EPYC, Intel Xeon)."]}